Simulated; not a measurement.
{"material": "amorphous SiO₂/largely crystalline HfO₂ with an oxide layer of 50% Nd and 50% W", "family": "dipole layers between amorphous silica and largely crystalline hafnia", "design": {"dopant": "W", "codopant": "Nd", "share": 50}, "added_cations_1e14_per_cm2": {"Nd": 3.63, "W": 3.63}, "method": "Learned potentials made this structure. NEP89 quenched the two films, and PET-MAD relaxed them, and then, with every mass set to 25 u, melted the middle of the stack at 5000 K, held it at 3200 K for 4.5 ps, cooled it to 1400 K in 9 ps and then to 100 K, and relaxed it. r²SCAN in our DFT code at 500 eV (PAW, Γ point, dipole correction) then relaxed it for up to 12 steps, towards 0.12 eV/Å. Atoms tagged 0 stayed where the potentials put them, and those tagged 2 moved as one body. The undoped stacks' and crystalline oxides' values were calculated beforehand in our DFT code, with the same PAW files. A threshold shift is the vacuum step of a blank, which is the same stack with a layer of HfO₂, less this stack's. The learned potential is poor for open 4f shells, so it melted La in place of Nd, and only the DFT relaxation tells the two apart. There Nd is trivalent, with its 4f electrons held in the core, so their levels are left out of the gap.", "check_against_measurements": "This method missed its check: for six elements, differences between mean shifts were 0.32 V off, where 0.25 was allowed and predicting no change gives 0.44. That supports a large change's direction, and not its size. The other quantities are unchecked. No measured shift was compared for Nd. No measured shift was compared for W.", "limits": "There is no silicon channel, gate metal or fixed charge, and the layer was put at the interface by hand. The potentials have no explicit long-range electrostatics. PET-MAD's energies favour large dipoles more than r²SCAN's do, so it probably exaggerates differences between layers. The slab's free faces can set its gap. The melt's height is fixed by an assumed volume for each oxide, which the added thickness mostly repeats.", "note": "This is one small glass. Its step scatters from glass to glass by 0.6 to 1.2 V, depending on the layer, so only the mean of many is a prediction. A state's shares are as our DFT code divides it among the atoms, and another division would give other shares.", "caution": "Some of these results are doubtful; see the notes after them.", "zero_of_the_shifts": "The blank only adds HfO₂ to HfO₂, which should shift nothing, yet its vacuum step lies 0.26 ± 0.05 V from that of the stack with no layer, for an unknown cause. So the zero of these shifts is unsure by about that much, and those from the blank were mostly more negative than the measured ones.", "threshold_shift_of_all_cells_V": {"mean": -0.322, "standard_error": 0.081, "cells": 128, "mean_from_the_stack_with_no_layer": -0.058}, "r2SCAN": {"vacuum_step_hafnia_less_silica_eV": -0.501, "slab_gap_eV": 2.121, "highest_filled_state_shares": {"O": 0.95, "Si": 0.0, "Hf": 0.04, "Nd": 0.0, "W": 0.0}, "lowest_empty_state_shares": {"O": 0.37, "Si": 0.02, "Hf": 0.0, "Nd": 0.01, "W": 0.6}, "threshold_shift_V": -1.058, "largest_force_left_eV_per_angstrom": 0.068, "dopants": {"Nd": {"effective_coordination_number": 6.33, "oxygen_bond_angstrom": 2.421, "share_of_its_oxygens_on_Si": 0.43, "share_of_its_oxygens_on_Hf": 0.38}, "W": {"effective_coordination_number": 4.57, "oxygen_bond_angstrom": 1.828, "share_of_its_oxygens_on_Si": 0.22, "share_of_its_oxygens_on_Hf": 0.39}}, "Si_O_Si_bridges": 40, "oxygens_on_one_Si": 16, "O_O_bonds": 0}, "structure_from_the_learned_potentials": {"cell_angstrom": [10.5, 10.5, 30.0], "elements": "O O Si O O O O Si Si O O Si O O O Si O O Si Si Si O O Si O O O Si O O Si Si O O O O O Si Si O O O Si Si O O Si O O Si O O O O O O O O O Si O Si Si O O O O Si Si O O Si O Hf O Hf O Hf Hf O O Hf Hf O O O O Hf O O O O O O O Hf O Hf O Hf O Hf O O Hf O O Hf O O O Hf O Hf O O O O O Hf O O O Hf O O O O Hf Hf O Hf Hf Hf O O O Hf O O O O O Hf O O O O O Nd O O O W O Nd O Nd W O Nd O W O O O O O W O", "tags": "01110100010100111001001000001100110001001010111011101010000110101111011111221112112122221122211211111212211122222222111112111212122112122221122211111111111111111111111111", "positions_angstrom": [[2.293, 9.936, 7.155], [7.163, 2.454, 10.938], [7.953, 7.137, 13.307], [2.866, 5.431, 10.718], [10.026, 10.475, 7.36], [8.948, 6.217, 12.446], [7.614, 9.796, 6.051], [3.198, 8.731, 6.56], [0.568, 2.601, 8.628], [4.705, 2.25, 15.432], [9.346, 1.275, 5.263], [3.677, 1.52, 11.028], [1.461, 1.271, 8.636], [9.196, 4.045, 5.394], [4.453, 2.241, 18.984], [6.711, 5.907, 9.7], [8.289, 7.296, 14.857], [6.15, 9.936, 8.207], [1.002, 10.329, 8.054], [8.933, 2.422, 15.762], [3.392, 6.002, 7.436], [3.493, 7.612, 7.713], [7.77, 8.542, 12.48], [0.441, 7.893, 5.76], [5.853, 1.203, 6.245], [0.282, 7.858, 7.402], [1.754, 5.787, 7.503], [6.083, 5.442, 6.702], [6.903, 7.406, 10.323], [4.424, 0.538, 9.977], [0.398, 6.431, 8.212], [9.341, 2.633, 6.184], [7.938, 4.827, 9.866], [3.997, 3.069, 10.678], [2.081, 8.043, 5.488], [0.166, 2.857, 7.086], [4.703, 9.292, 6.078], [4.048, 4.569, 10.023], [6.062, 10.117, 6.59], [10.09, 9.16, 5.179], [5.525, 10.145, 16.559], [6.029, 2.026, 8.706], [6.684, 8.743, 11.255], [9.2, 10.286, 5.955], [0.922, 9.63, 9.578], [1.343, 3.8, 9.432], [1.244, 10.315, 11.026], [9.614, 5.577, 7.616], [9.999, 1.869, 14.499], [4.412, 9.039, 16.217], [9.62, 2.659, 9.561], [6.267, 6.156, 8.145], [6.882, 10.199, 10.526], [4.55, 5.86, 6.235], [2.084, 1.22, 11.044], [10.116, 6.56, 5.248], [7.469, 5.895, 5.929], [5.995, 3.833, 6.706], [8.076, 2.392, 7.163], [5.956, 0.511, 9.413], [4.238, 1.052, 12.507], [9.087, 5.544, 6.04], [8.424, 3.349, 10.49], [3.85, 4.76, 8.406], [10.331, 0.247, 11.802], [5.234, 8.807, 11.967], [5.459, 5.199, 10.485], [1.311, 5.058, 10.491], [6.465, 2.39, 7.188], [8.939, 3.641, 12.069], [0.515, 6.322, 9.796], [9.798, 4.854, 12.804], [3.869, 5.273, 18.924], [8.316, 5.796, 20.616], [4.668, 0.538, 22.812], [8.16, 1.8, 24.391], [2.907, 3.825, 17.042], [1.226, 5.962, 20.652], [2.451, 6.138, 17.509], [6.406, 2.951, 24.82], [2.885, 4.551, 21.137], [4.644, 0.962, 20.727], [9.906, 4.386, 23.288], [7.755, 0.692, 13.332], [4.668, 5.788, 22.806], [9.913, 0.51, 24.765], [1.157, 0.544, 22.807], [4.662, 7.048, 24.388], [6.364, 1.89, 20.932], [6.456, 9.845, 21.195], [9.916, 8.201, 24.818], [8.164, 8.516, 23.004], [4.665, 8.515, 22.999], [4.982, 7.682, 19.985], [8.759, 5.084, 18.824], [4.661, 1.8, 24.391], [6.416, 5.068, 21.014], [3.113, 8.699, 19.596], [5.768, 4.094, 17.069], [4.546, 5.859, 20.704], [9.886, 1.951, 20.826], [1.158, 1.801, 24.389], [7.651, 7.681, 20.224], [1.157, 3.268, 22.998], [1.16, 7.051, 24.384], [1.363, 9.901, 19.212], [1.02, 6.225, 16.315], [9.844, 3.318, 19.147], [6.417, 0.51, 24.762], [4.66, 3.262, 22.996], [2.91, 5.758, 24.75], [9.913, 9.638, 23.291], [8.156, 5.794, 22.807], [2.909, 4.381, 23.285], [8.158, 3.267, 23.0], [1.152, 5.791, 22.804], [9.774, 9.604, 14.431], [2.842, 1.962, 20.917], [6.538, 8.052, 17.85], [3.758, 9.579, 12.988], [9.395, 8.221, 17.672], [2.91, 8.198, 24.816], [2.982, 9.928, 21.18], [2.829, 3.355, 19.328], [9.831, 9.904, 20.933], [6.411, 5.758, 24.764], [10.065, 7.097, 20.666], [6.41, 8.2, 24.821], [10.278, 8.6, 19.351], [6.416, 9.634, 23.293], [8.168, 0.543, 22.809], [1.112, 0.864, 20.652], [8.082, 0.936, 20.665], [6.409, 4.385, 23.29], [8.165, 2.272, 19.044], [9.908, 2.952, 24.818], [2.91, 0.509, 24.758], [8.162, 7.048, 24.392], [2.909, 2.95, 24.816], [1.526, 7.388, 18.937], [9.966, 4.564, 21.089], [1.163, 8.518, 22.994], [9.907, 5.76, 24.76], [2.914, 9.634, 23.291], [7.595, 10.241, 18.934], [5.371, 7.872, 15.354], [1.232, 4.833, 18.934], [1.138, 2.236, 19.039], [7.708, 3.17, 14.998], [9.415, 5.697, 16.398], [3.517, 9.548, 14.943], [9.964, 4.726, 14.353], [4.803, 10.026, 19.229], [4.83, 6.466, 14.291], [8.324, 1.024, 16.334], [6.461, 2.759, 13.103], [3.617, 7.2, 13.317], [7.9, 9.215, 16.272], [9.49, 0.479, 13.442], [6.416, 6.433, 13.314], [6.308, 1.676, 17.68], [2.849, 7.163, 20.998], [6.454, 8.796, 19.454], [4.879, 4.528, 14.163], [9.676, 3.269, 16.923], [2.07, 9.35, 12.02], [0.678, 4.835, 11.934], [3.538, 8.241, 17.377], [4.406, 3.888, 16.014], [3.851, 5.88, 15.84]]}, "structure_after_r2SCAN": {"cell_angstrom": [10.5, 10.5, 30.0], "elements": "O O Si O O O O Si Si O O Si O O O Si O O Si Si Si O O Si O O O Si O O Si Si O O O O O Si Si O O O Si Si O O Si O O Si O O O O O O O O O Si O Si Si O O O O Si Si O O Si O Hf O Hf O Hf Hf O O Hf Hf O O O O Hf O O O O O O O Hf O Hf O Hf O Hf O O Hf O O Hf O O O Hf O Hf O O O O O Hf O O O Hf O O O O Hf Hf O Hf Hf Hf O O O Hf O O O O O Hf O O O O O Nd O O O W O Nd O Nd W O Nd O W O O O O O W O", "tags": "01110100010100111001001000001100110001001010111011101010000110101111011111221112112122221122211211111212211122222222111112111212122112122221122211111111111111111111111111", "positions_angstrom": [[2.293, 9.936, 7.155], [7.204, 2.162, 10.831], [8.302, 7.06, 13.13], [2.866, 5.391, 10.724], [10.026, 10.475, 7.36], [9.289, 6.131, 12.277], [7.614, 9.796, 6.051], [3.198, 8.731, 6.56], [0.568, 2.601, 8.628], [5.181, 2.105, 15.134], [9.346, 1.275, 5.263], [3.843, 1.5, 11.031], [1.461, 1.271, 8.636], [9.196, 4.045, 5.394], [4.931, 2.062, 18.564], [6.744, 5.848, 9.675], [8.633, 7.189, 14.682], [6.15, 9.936, 8.207], [1.002, 10.329, 8.054], [9.401, 2.3, 15.531], [3.392, 6.002, 7.436], [3.493, 7.612, 7.713], [8.177, 8.472, 12.307], [0.441, 7.893, 5.76], [5.853, 1.203, 6.245], [0.282, 7.858, 7.402], [1.754, 5.787, 7.503], [6.083, 5.442, 6.702], [7.123, 7.313, 10.262], [4.649, 0.467, 10.08], [0.398, 6.431, 8.212], [9.341, 2.633, 6.184], [7.864, 4.652, 9.779], [4.068, 3.048, 10.626], [2.081, 8.043, 5.488], [0.166, 2.857, 7.086], [4.703, 9.292, 6.078], [4.069, 4.564, 10.021], [6.062, 10.117, 6.59], [10.09, 9.16, 5.179], [6.055, 10.018, 16.201], [6.029, 2.026, 8.706], [7.011, 8.685, 11.158], [9.2, 10.286, 5.955], [1.044, 9.554, 9.517], [1.394, 3.787, 9.34], [1.451, 10.219, 10.95], [9.614, 5.577, 7.616], [10.362, 1.809, 14.174], [4.89, 8.93, 15.95], [9.649, 2.613, 9.556], [6.267, 6.156, 8.145], [7.193, 10.101, 10.384], [4.55, 5.86, 6.235], [2.268, 1.134, 10.989], [10.116, 6.56, 5.248], [7.469, 5.895, 5.929], [5.995, 3.833, 6.706], [8.076, 2.392, 7.163], [6.156, 0.522, 9.453], [4.416, 1.05, 12.51], [9.087, 5.544, 6.04], [8.372, 3.201, 10.423], [3.85, 4.76, 8.406], [10.518, 0.13, 11.676], [5.61, 8.81, 11.95], [5.453, 5.256, 10.477], [1.332, 4.98, 10.448], [6.465, 2.39, 7.188], [8.798, 3.557, 12.009], [0.52, 6.262, 9.798], [9.845, 4.653, 12.686], [4.297, 5.117, 18.525], [8.765, 5.685, 20.244], [5.129, 0.389, 22.41], [8.621, 1.651, 23.989], [3.283, 3.601, 16.68], [1.682, 5.799, 20.283], [2.84, 5.992, 17.168], [6.867, 2.802, 24.418], [3.346, 4.392, 20.736], [5.11, 0.81, 20.318], [10.367, 4.237, 22.886], [8.006, 0.458, 13.312], [5.128, 5.639, 22.404], [10.374, 0.361, 24.363], [1.617, 0.394, 22.405], [5.123, 6.899, 23.986], [6.82, 1.751, 20.556], [6.919, 9.699, 20.788], [10.376, 8.052, 24.416], [8.624, 8.367, 22.603], [5.126, 8.366, 22.597], [5.464, 7.522, 19.641], [9.218, 4.983, 18.454], [5.122, 1.651, 23.989], [6.88, 4.933, 20.61], [3.56, 8.534, 19.231], [6.138, 3.964, 16.806], [5.003, 5.693, 20.3], [10.343, 1.806, 20.446], [1.618, 1.652, 23.988], [8.155, 7.573, 19.815], [1.618, 3.118, 22.596], [1.62, 6.902, 23.983], [1.804, 9.728, 18.848], [1.448, 6.039, 15.935], [10.315, 3.185, 18.797], [6.877, 0.361, 24.36], [5.12, 3.113, 22.594], [3.37, 5.609, 24.348], [10.374, 9.489, 22.889], [8.616, 5.645, 22.406], [3.369, 4.232, 22.884], [8.618, 3.118, 22.598], [1.612, 5.642, 22.403], [10.199, 9.449, 14.294], [3.311, 1.812, 20.519], [6.968, 7.873, 17.48], [4.027, 9.506, 12.828], [9.848, 7.977, 17.335], [3.371, 8.049, 24.414], [3.442, 9.792, 20.785], [3.296, 3.173, 18.932], [10.268, 9.768, 20.54], [6.871, 5.609, 24.362], [10.535, 6.956, 20.338], [6.871, 8.051, 24.419], [10.715, 8.432, 19.011], [6.876, 9.484, 22.892], [8.629, 0.394, 22.407], [1.571, 0.71, 20.26], [8.532, 0.806, 20.263], [6.869, 4.236, 22.888], [8.615, 2.157, 18.658], [10.368, 2.803, 24.416], [3.371, 0.36, 24.356], [8.622, 6.899, 23.99], [3.37, 2.801, 24.414], [1.944, 7.23, 18.578], [10.413, 4.423, 20.692], [1.623, 8.369, 22.592], [10.367, 5.61, 24.358], [3.374, 9.485, 22.889], [7.998, 10.117, 18.5], [5.742, 7.726, 15.065], [1.673, 4.67, 18.557], [1.595, 2.072, 18.658], [7.928, 2.805, 15.036], [9.817, 5.655, 16.209], [3.906, 9.478, 14.761], [9.932, 4.475, 14.232], [5.243, 9.849, 18.843], [5.198, 6.343, 14.002], [8.997, 0.821, 16.105], [6.672, 2.424, 13.131], [3.946, 7.088, 13.081], [8.378, 9.108, 16.052], [9.76, 0.312, 13.337], [6.784, 6.36, 13.041], [6.829, 1.601, 17.23], [3.309, 7.002, 20.611], [6.891, 8.653, 19.073], [5.311, 4.38, 13.875], [10.168, 3.203, 16.624], [2.31, 9.243, 11.893], [0.706, 4.48, 11.821], [4.008, 8.117, 17.083], [4.805, 3.744, 15.725], [4.269, 5.71, 15.559]]}, "notes_on_the_results": {"known_limit": "Where our DFT code holds a lanthanide's 4f shell in the core, it uses pslibrary's PAW files with an added f projector. That projector was set by agreement with VASP, so a repeat in VASP isn't wholly independent. "}, "run_times": ["melt and quench of 2 cells with the learned potential PET-MAD, 64 runs (170 atoms): 2,180 to 5,684 s each on 4 vCPUs (AMD EPYC, Intel Xeon).", "r²SCAN relaxation in our DFT code, 128 runs (170 atoms): 143 to 1,262 s each on 16 vCPUs (AMD EPYC, Intel Xeon).", "HSE06 single point in our DFT code, 4 runs (170 atoms): 430 to 771 s each on 16 vCPUs (AMD EPYC, Intel Xeon)."]}